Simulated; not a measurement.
{"formula": "KHgRhCl6", "space_group": "P-31c", "property": "Bader charges", "method": {"name": "r²SCAN+rVV10, with Bader's analysis of the density", "program": "our DFT code", "known_error": "In our tests on over 100 crystals, our DFT code's and VASP's mean charges of an element differed by 0.01 e in the median, and by about 0.3 e at most, in perchlorates, where our DFT code's match a calculation with all the electrons."}, "notes": ["A Bader charge is not an oxidation state: in a salt it's usually smaller, and in an alloy it also counts how the atoms share the space.", "Our own script averages the atoms' charges, and gives any maximum of the density on a bond between two like atoms of a non-metal or metalloid to those atoms.", "The values leave out spin–orbit coupling.", "The remaining notes are on the crystal's structure and ground state.", "In our tests on compounds of Rh, Ir, Pd, Pt or Au with oxygen or a halogen, the gap in r²SCAN+rVV10 was typically 30 to 50% narrower than HSE06's, which may itself be too wide."], "values": {"mean_charges_e": {"K": 0.87, "Hg": 0.94, "Rh": 1.05, "Cl": -0.48}, "mean_basin_volumes_Å3": {"K": 21.4, "Hg": 20.5, "Rh": 13.1, "Cl": 30.7}}, "structure": {"cell": {"a": 6.609, "c": 12.903}, "sites": [["K", "2b", 0, 0, 0], ["Hg", "2c", "1/3", "2/3", 0.25], ["Rh", "2d", "2/3", "1/3", 0.25], ["Cl", "12i", 0.0392, 0.3855, 0.6442]], "relaxed_in": "r²SCAN+rVV10", "starting_structure": "a calculated one from the Alexandria database"}, "ground_state": {"method": "r²SCAN+rVV10", "program": "our DFT code", "energy_above_hull_meV_per_atom": 32, "magnetic_order": "none"}, "notes_on_the_results": {"notes": ["The basins leave out 2% of the cell, where the density is under 0.001 electrons per bohr³."]}, "run_times": {"this_property": ["Our DFT code, r²SCAN+rVV10 single point with Bader charges (18 atoms, 108 k-points): 16 s on 16 vCPUs (Intel Xeon)."]}}